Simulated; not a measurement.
{"conductor": "Hf (hcp)", "boundary": "Σ13 (31-40)[0001] symmetric tilt boundary", "disorientation_deg": 27.8, "series": ["The resistance of grain boundaries in Hf (hcp): symmetric tilt about [0001]", "The resistance of grain boundaries in Hf (hcp): twins by 180° about the boundary's normal", "The resistance of the Σ13 (31-40)[0001] symmetric tilt boundary in hcp conductors"], "method": "Landauer transmission at zero bias between two semi-infinite perfect crystals, from plane-wave PAW DFT in our DFT code, in r²SCAN, PBEsol, LAK (the meta-GGA of Lebeda, Aschebrock and Kümmel) and PBEsol+SOC (with spin–orbit coupling), all on one structure. The junction's potential comes from a slab of 144 atoms, with about 15 Å or more of each crystal, k-points that span 38 Å or more, a Gaussian smearing of 0.1 eV and no search for lower electronic states. Each crystal's potential comes from a bulk run of its own. The plane waves fade out smoothly around 330 eV in r²SCAN, 300 eV in PBEsol, 570 eV in LAK and 300 eV in PBEsol+SOC. The conductance per area, G, is averaged over the electrons' energies at 300 K, with the atoms at rest, and is summed over 360 inequivalent k-points in r²SCAN, which the program refined. With G₁ and G₂ the perfect crystals' ballistic conductances, the specific resistance is 1/G − (1/G₁ + 1/G₂)/2, a formula that takes the arriving electrons' directions to be randomised. 1 fΩ m² is 10⁻¹⁵ Ω m². In r²SCAN, PBEsol, LAK and PBEsol+SOC we left out the program's second self-consistent run, at 300 K and on refined k-points.", "structure_found_by": "The clean boundary is flat, ordered and at 0 K. 1,346 trials on interatomic potentials, ranked by the learned potential PET-MAD, proposed its forms. r²SCAN relaxed the best in a periodic bicrystal, whose boundaries are about 13 Å apart, and this is the lowest that ended soundly, or the simplest that ties with it. It was then set between two perfect crystals at r²SCAN's lattice, which were held at the offset of that bicrystal's grains, and r²SCAN relaxed the 25 Å between them again, in a slab with about 7 Å or more of each.", "tests": "On 15 ordered grain boundaries in 11 conductors, 25 Å of each crystal in the slab changed the resistance by at most 0.5%. Relaxing a region about 10 Å thicker around each of those boundaries changed its resistance by at most 2%. As a second code, SIESTA with TBtrans repeated 200 of our smaller ordered boundaries in PBEsol, on the same structures and by the same formula. Of those, 95 had a guest, and 183 were drawn at random. It gave no result on 2 more. Our DFT code's whole resistance differed from SIESTA's by a median 1.3%, and by at most 20%.", "lab_check": "This method missed its lab check. As a share of what measured polycrystals show for each boundary crossed, which is itself uncertain by up to twofold, the median resistance of clean coincidence boundaries was about 90% in Al, 20% in Cu and 20% in Ni. Against less certain measurements it was about 50% in Au and 80% in Mo. Aluminium's coherent twin resisted 9 times as much as in its one measurement, in each of two programs. Earlier studies by this method missed too, as real boundaries in bulk metals resisted more than the calculated ones.", "doubts": ["Some of these results are doubtful; see the notes after them."], "results": {"r²SCAN": {"specific_resistance_fOhm_m2": 4.19, "conductance_per_fOhm_m2": 0.1631, "perfect_crystal's_ballistic_conductance_per_fOhm_m2": 0.515, "percent_of_channels_reflected": 68.3, "program's_estimate_of_the_k_sum's_error_in_the_conductance_percent": 1.0}, "PBEsol": {"specific_resistance_fOhm_m2": 3.26, "conductance_per_fOhm_m2": 0.1934, "perfect_crystal's_ballistic_conductance_per_fOhm_m2": 0.524, "percent_of_channels_reflected": 63.1, "program's_estimate_of_the_k_sum's_error_in_the_conductance_percent": 0.7}, "LAK": {"specific_resistance_fOhm_m2": 5.55, "conductance_per_fOhm_m2": 0.133, "perfect_crystal's_ballistic_conductance_per_fOhm_m2": 0.508, "percent_of_channels_reflected": 73.8, "program's_estimate_of_the_k_sum's_error_in_the_conductance_percent": 0.9}, "PBEsol+SOC": {"specific_resistance_fOhm_m2": 3.36, "conductance_per_fOhm_m2": 0.1869, "perfect_crystal's_ballistic_conductance_per_fOhm_m2": 0.503, "percent_of_channels_reflected": 62.9, "program's_estimate_of_the_k_sum's_error_in_the_conductance_percent": 0.9}}, "range_across_methods_as_percent_of_their_mean": 55.9, "resistivity_that_one_such_boundary_across_a_line_every_10_nm_would_add_uOhm_cm": {"r²SCAN": 41.9, "PBEsol": 32.6, "LAK": 55.5, "PBEsol+SOC": 33.6}, "copper_calculated_likewise": {"boundary": "Σ5 (210)[001] symmetric tilt boundary", "specific_resistance_fOhm_m2": {"r²SCAN": 0.142, "PBEsol": 0.14, "LAK": 0.146}, "this_boundary's_over_that": {"r²SCAN": 30, "PBEsol": 23, "LAK": 38}}, "the_boundary": {"about": "In r²SCAN, for the clean boundary in the periodic bicrystal. A bond joins atoms within 3.84 Å. An atom is disturbed if its neighbours lie, as a root mean square, over a tenth of the shortest bond from their places in either grain. The grains are distorted even in their middles, so the bicrystal's two boundaries interact. ", "lattice_constants_A": [3.198, 3.198, 5.047], "energy_J_m2": 0.779, "excess_volume_A3_per_A2": 0.12, "repeat's_area_A2": 58.2, "the_boundary's_plane_is": "a glide plane", "disturbed_atoms_per_nm2": 30.9, "net_bonds_missing_per_nm2": 0.0, "shortest_distances_A": {"bicrystal": {"Hf–Hf": 2.84}, "bulk": {"Hf–Hf": 3.13}}}, "its_electrons": {"method": "r²SCAN", "percent_reflected_at_0.15_eV_below_the_Fermi_level_at_it_and_0.15_eV_above": [65, 68, 67]}, "structure": {"repeat_in_the_plane_A": [[5.0465, 0.0, 0.0], [0.0, 11.5323, 0.0]], "lower_crystal": {"fills_the_heights_below_A": 0.445, "vectors_A": [[5.0465, 0.0, 0.0], [0.0, 11.5323, 0.0], [0.0, -3.1049, 0.7683]], "atoms_A": [["Hf", 6.308, 9.315, 5.95], ["Hf", 3.785, 11.089, 6.463]]}, "atoms_between_A": [["Hf", 1.262, 7.985, 0.56], ["Hf", 3.785, 9.752, 1.092], ["Hf", 1.262, 4.878, 1.34], ["Hf", 3.785, 6.661, 1.843], ["Hf", 1.262, 1.773, 2.105], ["Hf", 3.785, 3.548, 2.63], ["Hf", 1.262, 10.193, 2.892], ["Hf", 3.785, 0.443, 3.389], ["Hf", 1.262, 7.1, 3.623], ["Hf", 3.785, 8.857, 4.203], ["Hf", 1.262, 3.987, 4.426], ["Hf", 3.785, 5.783, 4.912], ["Hf", 1.262, 0.888, 5.166], ["Hf", 3.785, 2.645, 5.726], ["Hf", 1.262, 9.301, 6.001], ["Hf", 3.785, 11.1, 6.457], ["Hf", 1.262, 6.236, 6.665], ["Hf", 3.785, 7.954, 7.372], ["Hf", 1.262, 3.096, 7.496], ["Hf", 3.785, 4.899, 7.908], ["Hf", 1.262, 0.02, 8.2], ["Hf", 3.785, 1.731, 8.879], ["Hf", 1.262, 8.438, 9.175], ["Hf", 3.785, 10.227, 9.474], ["Hf", 1.262, 5.346, 9.564], ["Hf", 1.262, 2.343, 10.665], ["Hf", 3.785, 7.008, 10.751], ["Hf", 3.785, 4.018, 10.876], ["Hf", 1.262, 10.856, 11.113], ["Hf", 3.785, 1.058, 12.325], ["Hf", 1.262, 5.209, 12.404], ["Hf", 1.262, 8.124, 12.491], ["Hf", 3.785, 9.611, 12.499], ["Hf", 3.785, 3.845, 13.864], ["Hf", 1.262, 2.358, 13.872], ["Hf", 1.262, 10.975, 13.959], ["Hf", 3.785, 6.824, 14.038], ["Hf", 1.262, 5.09, 15.25], ["Hf", 3.785, 9.784, 15.487], ["Hf", 3.785, 1.242, 15.612], ["Hf", 1.262, 8.11, 15.698], ["Hf", 1.262, 11.112, 16.799], ["Hf", 3.785, 4.461, 16.889], ["Hf", 1.262, 2.672, 17.188], ["Hf", 3.785, 7.498, 17.484], ["Hf", 1.262, 5.786, 18.163], ["Hf", 3.785, 10.665, 18.454], ["Hf", 1.262, 8.862, 18.867], ["Hf", 3.785, 2.188, 18.991], ["Hf", 1.262, 0.47, 19.698], ["Hf", 3.785, 5.334, 19.906], ["Hf", 1.262, 3.535, 20.362], ["Hf", 3.785, 8.411, 20.636], ["Hf", 1.262, 6.654, 21.196], ["Hf", 3.785, 0.017, 21.451], ["Hf", 1.262, 9.754, 21.937], ["Hf", 3.785, 3.091, 22.16], ["Hf", 1.262, 1.334, 22.74], ["Hf", 3.785, 6.209, 22.974], ["Hf", 1.262, 4.427, 23.471], ["Hf", 3.785, 9.314, 23.733], ["Hf", 1.262, 7.539, 24.257], ["Hf", 3.785, 0.895, 24.519], ["Hf", 1.262, 10.645, 25.023], ["Hf", 3.785, 3.986, 25.271], ["Hf", 1.262, 2.218, 25.802]], "upper_crystal": {"fills_the_heights_above_A": 25.918, "vectors_A": [[-5.0465, 0.0, 0.0], [0.0, -11.5323, 0.0], [0.0, 3.1049, 0.7683]], "atoms_A": [["Hf", -1.262, 2.218, 19.132], ["Hf", 1.262, 0.444, 19.644]]}}, "notes_on_the_results": {"doubts": ["The bicrystal in which it was searched was distorted even in its grains' middles, so thicker grains may have another form."]}, "run_times": ["r²SCAN relaxation between two leads, in our DFT code (102 atoms): 296 s on 32 vCPUs (AMD EPYC 9755).", "r²SCAN transmission in our DFT code (144 atoms): 118 s on one H100.", "PBEsol transmission in our DFT code (144 atoms): 132 s on one H100.", "LAK transmission in our DFT code (144 atoms): 182 s on one H100.", "PBEsol+SOC transmission in our DFT code (144 atoms): 544 s on one H100."]}